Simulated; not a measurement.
{"film": "amorphous In–Ga–Zn oxide (In:Ga:Zn = 1:3:6)", "defect": "one added H", "method": "Plane-wave PAW DFT in VASP 6.6.1, with the potentials In_d, Ga_d_GW, Zn, O and H, at 450 eV, in a periodic amorphous cell of about 72 metal atoms, made self-consistent at the one k-point (¼, ¼, ¼). Each run begins with a rough one in PBEsol, which in a charged cell gives a BRMIX warning, as it starts from neutral atoms. Every run is a single point at a structure that r²SCAN relaxed in our DFT code, in a cell that a learned potential had quenched. A defect's structure is a minimum from a search about one site. It needn't be the lowest there, nor its charge the stable one. The cell has one defect for about 100 O, and a uniform background cancels any charge. Its O are matched to the perfect film's by the least movement, which also names any vacant site, and a distance from the defect is from the nearest of that site and its H. r²SCAN and LAK are meta-GGAs, and HSE06 is a screened hybrid. A quadrupole coupling, as NMR sees it, is C_Q = eQV_zz/h, where V_zz is the largest principal value in size of the electric field gradient at the nucleus, with the atoms at rest and no spin. η is that tensor's asymmetry, from 0 to 1, and near 1 the sign of C_Q means little. Q is 2.85783 for ²H, −25.58 for ¹⁷O, 772 for ¹¹⁵In, 107 for ⁷¹Ga and 122 for ⁶⁷Zn, in mb (Pyykkö, Mol. Phys. 116, 1328, 2018), the last good to 8%. The cores are frozen, so their polarisation is left out. The atoms described are any H, any hydroxyl's O, the nearest metal to any H on metal and, where electrons are trapped, the nearby metal or pair of metals whose spheres gain most s electrons in r²SCAN. Beside an H, those must also match the metals that hold the electrons in our DFT code. If that leaves no O or no metal, the most changed one is added, which is that within 4 Å whose 1s level the defect moves most, up or down. In, Ga and Zn count as bonded to O within 2.65, 2.35 and 2.5 Å, and to H within 2.45, 2.2 and 2.25, and H to O within 1.3.", "film's_making": "The film is modelled by 8 cubic, periodic and stoichiometric cells of 154 atoms, with no surface and no hydrogen of their own. A learned potential cooled each from a melt, at 10 K/ps from 1,900 to 700 K, at no pressure. r²SCAN relaxed the cells to zero pressure, though a cube keeps a shear stress of about 1 GPa, and aged them: it put a vacancy (neutral, and +2) or a proton at each O, or a hydride beside each metal atom, relaxed, undid that and relaxed again, and kept any form that was over 0.04 eV lower with no O–O or metal–metal bond. A wider search can still find lower ones. A sputtered or ALD film isn't made so, and its structure may differ.", "known_errors": "Against PySCF's r²SCAN with all electrons in 11 small molecules, the gradients at In, Ga and Zn were on average 10 to 12% too small with the usual potentials, and 2 to 4% with semicore ones, which free the next s and p shells. With either they were about 4% too small at O, and 3% too large at H. In four cells of amorphous InGaZnO₄, semicore potentials raised In's by 10%, Ga's by 9% and Zn's by 4%. No value here is corrected for that. In five defects' cells with the usual potentials, a cutoff of 600 eV or four k-points moved an element's in r²SCAN by under 1% on average. No larger cell was tried, and no second code has repeated a film.", "lab_check": "Against seven measured couplings of Zn, Ga and O in crystalline oxides and hydroxides, r²SCAN's median miss was 20%, which misses our bar of 15%, LAK's 20% and HSE06's 18%. r²SCAN's were 20 to 26% too small at three Ga, 43% at the one Zn, and up to 17% too large at three O. With semicore potentials, which we tried afterwards, its median miss was 18%. We found none at In or H, or in a film.", "series": "Quadrupole couplings: added H atoms in amorphous In–Ga–Zn oxide (In:Ga:Zn = 1:3:6)", "cell": {"name": "cell 7, site 91", "atoms_with_no_defect": "In7 Ga21 Zn42 O84", "side_Å": 12.59, "film's_density_g/cm³": 5.44}, "charge": "−1", "hydrogen_is": "a hydroxyl", "atoms_within_4_Å_of_the_defect_or_described_below,_by_their_numbers_in_this_cell,_xyz_in_Å": "H 154: 0.00 0.00 0.00; O 123: 0.28 -0.10 -0.93; O 131: 0.45 -0.34 2.03; Zn 48: 0.60 1.38 -2.18; Zn 45: 1.43 -1.83 -1.37; Zn 35: -0.60 -1.05 -2.59; Ga 17: 1.18 -2.05 1.85; O 99: 0.92 -2.87 0.20; O 149: 2.39 2.03 0.49; In 6: 2.31 0.75 2.07; O 110: -2.48 2.01 0.56; O 91: -0.06 3.00 -1.25; O 117: 3.18 -0.69 -1.16; O 109: -2.43 -1.38 -2.03; Zn 67: 1.13 3.43 0.24; Zn 69: 3.29 1.31 -1.02; O 112: -0.59 0.74 -3.61; O 113: 2.98 -1.32 1.84; Zn 37: -0.39 0.09 3.73; Zn 41: -2.05 3.01 -1.07; Zn 57: -0.78 -3.85 0.26; O 82: -1.53 -3.16 1.85; Zn 40: -2.53 -1.74 2.52; Zn 55: 0.82 -2.47 -3.94", "about_this_form": ["In r²SCAN this form's highest filled level lies over the conduction edge or within 0.3 eV of it, so in a larger cell the band may take its electrons.", "Its H is bonded as at charge +1, and metals nearby trap the two further electrons. Except in Ga-rich films with no In, such forms nearly always lie over their site's form at +1 in HSE06, even with the Fermi level at the conduction edge."], "nuclei": [{"nucleus": "²H of atom 154", "is": "a hydroxyl's H", "neighbours_(and_how_many_O_each_metal_has)": "nearest O at 0.973 and 2.10 Å; its O has Zn at 1.97 Å (4 O), Zn at 2.10 Å (3 O), Zn at 2.12 Å (4 O)", "C_Q_MHz": {"r²SCAN": 0.275, "LAK": 0.275, "HSE06": 0.277}, "η": {"r²SCAN": 0.04, "LAK": 0.04, "HSE06": 0.03}}, {"nucleus": "¹⁷O of atom 123", "is": "a hydroxyl's O", "neighbours_(and_how_many_O_each_metal_has)": "Zn at 1.97 Å (4 O), Zn at 2.10 Å (3 O), Zn at 2.12 Å (4 O); H at 0.973 Å", "from_the_defect_Å": 0.97, "in_the_perfect_film": "Zn at 1.89 Å (4 O), Zn at 1.90 Å (4 O), Zn at 2.05 Å (4 O), Zn at 2.05 Å (4 O)", "moved_from_there_Å": 1.92, "in_the_perfect_film_in_r²SCAN": {"C_Q_MHz": -1.95, "η": 0.69}, "C_Q_MHz": {"r²SCAN": -6.91, "LAK": -7.04, "HSE06": -7.04}, "η": {"r²SCAN": 0.5, "LAK": 0.45, "HSE06": 0.49}}, {"nucleus": "⁶⁷Zn of atom 35", "is": "a metal with a share of the trapped electrons", "neighbours": "O at 1.95, 2.06 and 2.10 Å; nearest metal Zn at 2.42 Å", "from_the_defect_Å": 2.85, "in_the_perfect_film": "O at 1.89, 1.89, 2.05 and 2.09 Å; nearest metal Zn at 2.77 Å", "moved_from_there_Å": 0.58, "s_electrons_gained_in_r²SCAN": 0.08, "in_the_perfect_film_in_r²SCAN": {"C_Q_MHz": -26.5, "η": 0.99}, "C_Q_MHz": {"r²SCAN": -19.9, "LAK": -20.9, "HSE06": -21.8}, "η": {"r²SCAN": 0.7, "LAK": 0.71, "HSE06": 0.68}}, {"nucleus": "⁶⁷Zn of atom 55", "is": "a metal with a share of the trapped electrons", "neighbours": "O at 1.95, 1.98 and 2.13 Å; nearest metal Zn at 2.42 Å", "from_the_defect_Å": 4.72, "in_the_perfect_film": "O at 1.95, 1.96, 2.01 and 2.05 Å; nearest metal Zn at 2.77 Å", "moved_from_there_Å": 0.33, "s_electrons_gained_in_r²SCAN": 0.07, "in_the_perfect_film_in_r²SCAN": {"C_Q_MHz": 18.7, "η": 0.6}, "C_Q_MHz": {"r²SCAN": 24.2, "LAK": 24.7, "HSE06": 25.2}, "η": {"r²SCAN": 0.38, "LAK": 0.42, "HSE06": 0.47}}], "other_atoms_within_4_Å": {"columns": "the atom (and its neighbours), its distance from the defect in Å, C_Q in MHz in the perfect film in r²SCAN, the same here in r²SCAN, LAK and HSE06, and η here in r²SCAN", "rows": ["O 131 (InGaZn) 2.10 3.36 2.80 2.58 2.91 0.62", "Zn 48 (4 O) 2.65 28.0 10.6 10.8 10.8 0.95", "Zn 45 (4 O) 2.70 -30.1 -11.1 -11.1 -11.2 0.38", "Ga 17 (4 O) 3.00 19.4 17.9 18.1 18.8 0.58", "O 99 (GaZn2) 3.02 5.44 4.98 4.70 5.12 0.44", "O 149 (InZn2) 3.17 4.46 4.62 4.26 4.85 0.40", "In 6 (5 O) 3.19 167 122 121 129 0.93", "O 110 (InGaZn) 3.24 5.49 5.14 4.65 5.41 0.19", "O 91 (Zn4) 3.25 1.49 2.30 2.20 2.37 0.17", "O 117 (GaZn3) 3.45 -2.33 -1.88 -1.84 -1.91 0.57", "O 109 (GaZn3, was GaZn2) 3.46 4.94 3.73 3.50 3.79 0.49", "Zn 67 (4 O) 3.62 15.4 10.7 10.9 11.1 0.44", "Zn 69 (4 O) 3.69 18.4 16.3 16.4 16.7 0.36", "O 112 (GaZn3) 3.73 2.37 3.14 2.91 3.22 0.25", "O 113 (InGaZn2) 3.74 2.54 2.40 2.21 2.55 0.79", "Zn 37 (4 O, was 5 O) 3.75 -13.7 16.1 16.4 16.5 0.58", "Zn 41 (4 O) 3.79 9.4 -11.8 -11.8 -12.1 0.96", "Zn 57 (4 O) 3.93 27.6 29.3 29.7 29.9 0.19", "O 82 (Zn3) 3.97 4.38 4.62 4.41 4.78 0.09", "Zn 40 (4 O) 3.97 33.2 27.2 27.7 27.9 0.75"]}, "run_times": ["r²SCAN ground state, with core levels and field gradients, in VASP, 2 runs (154 to 155 atoms): 437 to 504 s each on 16 vCPUs (AMD EPYC).", "LAK ground state, with core levels and field gradients, in VASP (155 atoms): 815 s on 16 vCPUs (Intel Xeon).", "HSE06 ground state, with core levels and field gradients, in VASP (155 atoms): 2,415 s on 16 vCPUs (Intel Xeon)."]}